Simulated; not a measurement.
{"formula": "Na3Ca2YbBiSb2", "space_group": "Amm2", "property": "orbital make-up of the electronic states", "method": {"name": "r²SCAN+rVV10, with Löwdin's projections of the states", "program": "our DFT code", "known_error": "In our tests on 61 crystals, our DFT code and VASP agreed within 0.05 eV on a centre and 1 point on a share nine times in ten, but another choice of orbitals often changes a share by 10 to 60% of itself, and typically moves a centre by 0.1 eV, or by 0.3 for an early metal's d and 0.7 for a metal's p."}, "notes": ["Our DFT code projects the states on free atoms' orbitals, made orthogonal by Löwdin's method, and our own script averages over energy, so counts and shares are approximate.", "A shell's centre is the mean energy of the middle 80% of its filled states, over all its element's atoms, and its marks are the means around their 10% and 90% points. Its count includes its share of the bonds, so a formally empty shell has one too.", "Energies are from the valence-band top, and states are counted down to −12 eV, or −17 for Yb 5d, Bi 6s, Bi 6p, Sb 5s and Sb 5p. A shell may have gaps between its marks, so its centre is a mean and needn't be a level. Weight in a distant band can pull a mark far out, and the centre too.", "The shares of the highest filled and the lowest empty state are means over any states that are degenerate with them. Those within 0.3 eV can differ, since a flatter band nearby can outweigh that state.", "The rest of the states lies in shells that aren't named, such as most elements' outer s, or in no orbital, as between the atoms. At the lowest empty state it is so large that the named shells are a poor description. Most metals' empty p shells aren't projected on, so their neighbours' counts and shares take in part of that weight.", "The empty d shell of Ca is projected on for the shares, and not for the counts.", "The d shells of Ca and Yb are wide enough to take in part of the neighbours' states, so their weight in the filled states can be too high.", "These states are calculated without spin–orbit coupling, which would split Bi 6p, Sb 5p and Yb 4f, and could mix or swap the make-up of the band edges.", "The remaining notes are on the crystal's structure and ground state.", "r²SCAN binds trivalent Yb too weakly, by about 0.6 eV for each Yb atom beyond its usual error, and divalent YbCl₂ by 0.4, in our tests against measurement.", "r²SCAN puts ytterbium's filled 4f states too high, so the real gap may be much wider than r²SCAN's.", "With spin–orbit coupling a gap in r²SCAN+rVV10 is usually too narrow, so it needn't be nearer the real one than the gap without."], "values": {"filled_shells": {"Yb 5d": {"electrons_per_atom": 1.5, "centre_eV": null, "lower_mark_eV": null, "upper_mark_eV": -1.7}, "Yb 4f": {"electrons_per_atom": 13.9, "centre_eV": -0.08, "lower_mark_eV": -0.1, "upper_mark_eV": 0.0}, "Bi 6s": {"electrons_per_atom": 1.7, "centre_eV": -11.02, "lower_mark_eV": -11.1, "upper_mark_eV": -10.2}, "Bi 6p": {"electrons_per_atom": 4.6, "centre_eV": -2.37, "lower_mark_eV": -3.6, "upper_mark_eV": -1.4}, "Sb 5s": {"electrons_per_atom": 1.6, "centre_eV": -9.44, "lower_mark_eV": -9.7, "upper_mark_eV": -8.4}, "Sb 5p": {"electrons_per_atom": 4.6, "centre_eV": -2.53, "lower_mark_eV": -3.8, "upper_mark_eV": -1.7}}, "shares_within_0.3_eV_of_the_valence_band_top_percent": {"Yb 4f": 99}, "shares_within_0.3_eV_of_the_conduction_band_bottom_percent": {"Ca 3d": 37, "Yb 5d": 17, "Sb 5p": 2, "Yb 4f": 2, "Sb 5s": 1, "Bi 6p": 1, "Bi 6s": 1, "the rest": 38}, "shares_of_the_highest_filled_state_percent": {"Yb 4f": 96, "Sb 5p": 3}, "shares_of_the_lowest_empty_state_percent": {"Ca 3d": 42, "Yb 5d": 9, "the rest": 49}}, "structure": {"cell": {"a": 4.686, "b": 13.768, "c": 7.995}, "sites": [["Na", "2a", 0, 0, 0], ["Na", "4d", 0, 0.1237, 0.3665], ["Ca", "4e", 0.5, 0.2104, 0.0331], ["Yb", "2b", 0.5, 0, 0.6614], ["Bi", "2b", 0.5, 0, 0.2476], ["Sb", "4d", 0, 0.1648, 0.7429]], "relaxed_in": "r²SCAN+rVV10", "starting_structure": "a calculated one from the Open Quantum Materials Database"}, "ground_state": {"method": "r²SCAN+rVV10", "program": "our DFT code", "energy_above_hull_meV_per_atom": 28, "magnetic_order": "none"}, "notes_on_the_results": {"notes": ["Part of Yb 5d lies far down, among the s bands, which pull its lower mark down to −9.7 eV, and can pull its centre too, which comes out at −3.82 eV, so neither is given as a value.", "The remaining notes are on the crystal's structure and ground state.", "Spin–orbit coupling takes the ground state's density of states at the Fermi level from 0.00 to 4.17 per eV per atom."]}, "run_times": {"this_property": ["Our DFT code, r²SCAN+rVV10 single point with density of states, 2 runs (9 atoms, 150 k-points, 768-point k-mesh for the density of states): 37 to 38 s each on 16 vCPUs.", "Of these, the runs added for the analysis of the shells (methods run: r²SCAN+rVV10) used 10 vCPU-minutes.", "Of these, the runs added for the analysis of the band edges (methods run: r²SCAN+rVV10) used 9.9 vCPU-minutes.", "A calculation may also rest on runs that weren't added for it."]}}